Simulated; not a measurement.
{"property": "local vibrational modes of a defect", "host": "bulk hexagonal BN", "formula": "BN", "defect": "C on a site of B paired with an interstitial H", "symbol": "C_B–H_i", "charge": "0", "space_group_of_the_host": "P6_3/mmc", "series": ["Local modes of an interstitial H paired with another defect, in bulk hexagonal BN", "Local modes of C_B–H_i in bulk hexagonal BN, by charge", "Local modes of C_B–H_i(0) across hosts"], "method": "Every value is calculated by DFT, and not measured, in the plane-wave PAW program VASP 6.6.1, and is in the meta-GGA r²SCAN unless it's under another method's name. The cell has 96 sites, on the measured lattice (Wyckoff, Crystal Structures, volume 1, 1963), with one mean-value k-point, a cutoff of 500 eV and the PAW files B_GW, C_GW_new, H_GW and N_GW_new. Each run began with a rough one in PBEsol. The form and spin that it starts from were the lowest at this charge in HSE06, in a search of many sites, shapes and spins in our DFT code, on an earlier build, in which this charge is stable for some Fermi levels. That leaves out states whose carrier spreads into the host's bands. Such a search misses a lower form in about 4% of cases. r²SCAN relaxed that start, and moved each light atom (H#1 and C#2) by ±0.02 Å along three axes. The other force constants began as the perfect supercell's in r²SCAN, with guessed springs for new bonds. Those that a local mode needs were then calculated, by further moves along it, until at least 95% of it lay along calculated moves. That analysis is by our own code. To compare methods, the screened hybrid HSE06 and the GGAs PBEsol and RPBE were each set to relax the defect in that cell, and to move it there along the highest of those modes, up to three (only the highest of a degenerate set), allowing for a small change in their shape. All keep that one lattice. Each method's own would change its values. A stretch's anharmonic levels solve Schrödinger's equation on r²SCAN's curve along that mode alone. That leaves out its coupling to bends, rotation and the neighbours' own motion, which matters most for H between two atoms or in a strong hydrogen bond. There is no dispersion term, spin–orbit coupling, temperature or zero-point expansion of the lattice.", "lab_check": "For modes of H, r²SCAN passed a check against 43 measured lines, mostly stretches, in Si, Ge, III–V and II–VI compounds and oxides. Taking the anharmonic fundamental where one is given, it was 3.3% off on average and 12% at worst, and its changes between defects in one host were 15% off, with the right sign in all 61 that were over 3%. Ten of those stretches have only a harmonic value, which was 5% too high on average. With the same anharmonic shifts, HSE06 was about 4% off (mostly too high), PBEsol 6% (mostly too low) and RPBE 3%. For modes of heavier atoms, r²SCAN passed a check against 45 measured lines in semiconductors, with none in an oxide. It found no mode for one. Its harmonic values of the rest were 2.0% off on average and 9% at worst, and its changes between defects in one host were 8% off, with the right sign in 269 of the 270 that were over 3%. HSE06 was about 2% off, and PBEsol and RPBE 3 to 4% too low. Over both H and heavier atoms, 45 isotope shifts were 4.6% off. Most of the measured lines were read in abstracts, reviews and tables, and no mode in a gap of the host's bands was among them.", "known_error": "In 95 defects in oxides, nitrides and other crystals with wide gaps, a cell of about twice this size changed local modes by 0.5% on average and 2.6% at most, but for one that relaxed otherwise. A 2×2×2 k-mesh changed those of about 120 defects by 0.2% on average and 3% at most. Harder PAW files at 950 eV changed 115 defects' modes by 0.5% on average and 7% at most. Moving every atom changed three defects' by at most 0.2%. A mode near a band's edge can count as local in one cell and not in another, and one can be missed if it's weakly localised, above all in a gap, or if it lies mostly on a displaced neighbour. Under 1,000 cm⁻¹ HSE06's values, which come from its forces, are now and then rough. ", "definitions": "A local mode here lies outside the perfect crystal's phonon bands (over 1% above their top, or in a gap and 2.5% clear of them), and has at least 30% of its kinetic energy on the light atoms and their neighbours. The defect's other atoms may have modes of their own, which are given apart, and only where they were calculated and lie over 2% above the bands. The point group is that of the atoms within about 3 Å of the defect, to 0.05 Å. Modes that it makes degenerate are given as one, at their mean, since the cell's shape and its k-points can split them, and can lower the point group too. Wavenumbers are harmonic unless they're called anharmonic, and are for each element's commonest isotope. Whether a mode shows in infrared absorption or Raman scattering isn't calculated. A light atom's force constants and own wavenumbers are with every other atom held, along its three principal axes, and aren't lines of a spectrum. Its quartiles are those of the wavenumbers among which its kinetic energy along that axis is shared once all atoms move. Inside the host's bands these are rough, since they rest mostly on the perfect crystal's force constants, and are no sharp lines. A small v is a vacancy.", "structure_in_r²SCAN": {"shape": "One H lies between the sites, with 1 C at 1.09 Å and 4 N at 2.05 to 2.13 Å. One C lies 0.32 Å from a 3-fold site of B, with 1 H at 1.09 Å and 3 N at 1.48 Å. Those two atoms are 1.09 Å apart.", "point_group": "C3v", "atoms_Å": {"H#1": "0.000 0.000 0.000", "C#2": "-0.003 0.001 1.088", "N#3": "-0.003 -1.420 1.483", "N#4": "-1.235 0.712 1.480", "N#5": "1.229 0.713 1.479"}, "largest_force_left_eV/Å": 0.009}, "electrons_in_r²SCAN": {"net_spin_μB": 0, "least_gap_within_one_spin_at_the_k_point_eV": 4.83, "energies_of_other_net_spins_above_it_unrelaxed_eV": {"2 μB": 4.91}}, "top_of_the_host's_phonon_bands_in_r²SCAN": "1541 cm⁻¹, from the force constants of a perfect cell of 168 sites. Those lack the long-range field of the longest longitudinal optical waves, which may lie higher, or in a gap. Without that field a gap among the optical bands can also close, and a mode in it then isn't listed.", "local_modes": [{"r²SCAN_wavenumber_cm⁻¹": 3104, "degeneracy": 1, "lies": "101% above the host's phonon bands", "motion": "It mainly stretches C#2–H#1.", "shares_of_its_kinetic_energy": {"H#1": 0.93, "C#2": 0.07}, "moves_for_a_longest_of_1": {"H#1": "0.00 0.00 -1.00", "C#2": "0.00 0.00 0.08"}, "changes_of_bonds_with_those_moves": {"H#1–C#2": 1.08}, "direction_of_H#1's_move": "0° from the c axis", "isotopes_in_r²SCAN": [{"change": "D in place of H at H#1", "wavenumber_cm⁻¹": 2279, "shift_cm⁻¹": -825.0, "ratio_of_H's_to_D's": 1.362}, {"change": "¹³C in place of ¹²C at C#2", "wavenumber_cm⁻¹": 3096, "shift_cm⁻¹": -8.6}], "anharmonic_in_r²SCAN": {"fundamental_cm⁻¹": 2988, "change_from_the_harmonic_%": -3.8, "first_overtone_cm⁻¹": 5861, "fundamental_with_D_cm⁻¹": 2216, "ratio_of_H's_to_D's": 1.348, "change_in_C#2–H#1_in_Å_and_energy_in_eV": ["-0.275 2.232", "-0.138 0.409", "0.000 0.000", "0.138 0.242", "0.275 0.767", "0.413 1.394"]}, "by_method_cm⁻¹": {"r²SCAN": 3104, "HSE06": 3146, "PBEsol": 2976, "RPBE": 3062}, "methods'_range_as_%_of_their_mean": 5.5}], "light_atoms_in_r²SCAN": [{"atom": "H#1", "neighbours_Å": {"C#2": 1.088}, "principal_axes": [{"axis": "0.00 0.00 1.00", "force_constant_eV/Å²": 33.3, "own_wavenumber_cm⁻¹": 2997, "quartiles_cm⁻¹": [3100, 3100, 3100]}, {"axis": "0.96 0.29 0.00", "force_constant_eV/Å²": 6.72, "own_wavenumber_cm⁻¹": 1346, "quartiles_cm⁻¹": [1330, 1430, 1440]}, {"axis": "-0.29 0.96 0.00", "force_constant_eV/Å²": 6.69, "own_wavenumber_cm⁻¹": 1343, "quartiles_cm⁻¹": [1330, 1430, 1430]}], "harmonic_zero_point_energy_saved_by_D_meV": 100}, {"atom": "C#2", "neighbours_Å": {"H#1": 1.088, "N#4": 1.475, "N#3": 1.475, "N#5": 1.476}, "principal_axes": [{"axis": "-0.01 0.00 1.00", "force_constant_eV/Å²": 56.7, "own_wavenumber_cm⁻¹": 1134, "quartiles_cm⁻¹": [680, 860, 1000]}, {"axis": "-0.49 0.87 0.00", "force_constant_eV/Å²": 42.8, "own_wavenumber_cm⁻¹": 985, "quartiles_cm⁻¹": [650, 1070, 1120]}, {"axis": "0.87 0.49 0.00", "force_constant_eV/Å²": 42.8, "own_wavenumber_cm⁻¹": 984, "quartiles_cm⁻¹": [670, 1070, 1130]}]}], "bonds_by_method_Å": {"H#1–C#2": {"r²SCAN": 1.088, "HSE06": 1.086, "PBEsol": 1.104, "RPBE": 1.093}}, "host_crystal": {"primitive_cell_Å": ["2.5040 0.0000 0.0000", "-1.2520 2.1685 0.0000", "0.0000 0.0000 6.6610"], "supercell_matrices": {"96 sites": [[3, 0, 1], [-3, 0, 1], [-2, -4, -1]]}}, "run_times": ["r²SCAN relaxation, force constants and local modes, in VASP, in the small cell (97 atoms): 1,644 s on 16 vCPUs (Intel Xeon).", "HSE06 relaxation and displacements, in VASP, in the small cell (97 atoms): 1,006 s on 16 vCPUs (AMD EPYC).", "PBEsol relaxation and displacements, in VASP, in the small cell (97 atoms): 443 s on 16 vCPUs (AMD EPYC).", "RPBE relaxation and displacements, in VASP, in the small cell (97 atoms): 286 s on 16 vCPUs (AMD EPYC).", "r²SCAN single point at another spin, in VASP, in the small cell (97 atoms): 101 s on 16 vCPUs (AMD EPYC)."]}